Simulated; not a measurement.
{"formula": "MnPdAs2", "space_group": "Pmn2_1", "property": "magnetic ground state among collinear orders", "method": {"name": "r²SCAN", "program": "dft", "known_error": "On metals of V to Ni other than oxides and halides in our tests, it told rightly whether a magnet has a net moment or is an antiferromagnet in 82 of 96, made strong magnets' net moments 14% too large on average, and gave moments to 13 of 22 that have no magnetic order. Its competing phases and elements may have used any of our builds. Put on one zero, their energies agreed within 0.13 meV per atom in nine of ten, but about one magnetic run in fifty ended in another state."}, "notes": ["The moments are spins alone, and a site's is that within a sphere whose radius is about 0.4 of its atom's shortest bond.", "A label such as As1 counts that element's sites, in the structure's order.", "The polarisation is averaged over about 0.1 eV.", "Moments that are too large can reverse the polarisation's sign, as they do in iron.", "In our tests r²SCAN made most magnetic metals' net moments too large, a few by over half. A weak moment can be several times too large, and even a large one may not be real."], "caution": "Some of these results are doubtful; see the notes after them.", "structure": {"cell": {"a": 3.783, "b": 5.625, "c": 6.512}, "sites": [["Mn", "2a", 0, 0.2408, 0], ["Pd", "2a", 0, 0.7403, 0.048], ["As", "2a", 0, 0.0304, 0.3549], ["As", "2a", 0, 0.5241, 0.6931]], "relaxed_in": "r²SCAN", "starting_structure": "a calculated one from the Open Quantum Materials Database"}, "values": {"magnetic_order": "ferromagnetic", "kind_of_order_is_decided_in_this_method": true, "net_moment_μB_per_formula_unit": 3.54, "magnetisation_T": 0.6, "site_moments_μB": {"Mn": 3.68, "As1": -0.13, "As2": -0.1}, "spin_polarisation_at_fermi_level_percent": 5, "list_of_orders": [{"order": "parallel spins", "energy_meV_per_magnetic_atom": 0}, {"order": "spins opposed in all of the Mn–Mn pairs at 3.80 Å, half at 4.64 Å, half at 4.76 Å and none at 6.50 Å", "energy_meV_per_magnetic_atom": 6.0}, {"order": "spins opposed in none of the Mn–Mn pairs at 3.80 Å, half at 4.64 Å, half at 4.76 Å and all at 6.50 Å", "energy_meV_per_magnetic_atom": 11.7}, {"order": "spins opposed in none of the Mn–Mn pairs at 3.80 Å, 1/4 at 4.64 Å, 1/4 at 4.76 Å and half at 6.50 Å", "energy_meV_per_magnetic_atom": 18.7}]}, "ground_state": {"method": "r²SCAN", "program": "dft", "energy_above_hull_meV_per_atom": 54}, "notes_on_the_results": {"notes": ["By their coarse meshes of k-points, the list's energies can be several meV off.", "This is the lowest state found from 12 collinear starts. The list's distances and energies, per Mn, are from rougher runs with fewer k-points, on the structure relaxed from parallel spins. With the two compared states relaxed and with the full k-points, the best other state (spins opposed in none of the pairs at 3.80 Å, half at 4.64 Å, half at 4.76 Å and all at 6.50 Å) lies 9.5 meV per Mn higher. The list leaves out further states, from +19.9 up."]}}